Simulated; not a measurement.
{"material": "amorphous Si₃N₄", "defect": "Mg in place of Si", "method": "These results are calculated by density functional theory, in the hybrid HSE06 unless a key names another functional. The film is modelled by 6 periodic cells, with no surface, which were chosen from 32 for a low energy, a wide gap and few dangling bonds. First learned NEP potentials quenched them from the melt at about 20 K/ps and a chosen density, with springs against gas molecules, and the learned PET-MAD-S 1.6 annealed those. r²SCAN then aged each by keeping whichever of over 100 local disturbances lowered it, and r²SCAN+rVV10 relaxed it to zero stress. Plain r²SCAN then relaxed its atoms once more. Each site is a random Si atom of a cell. The film only relaxes about the defect, and isn't melted or annealed with it, so an impurity that was there during growth may be bonded otherwise. Our plane-wave PAW DFT code relaxed each charge at fixed volume and spin, first in r²SCAN (500 eV) from distorted starts and from the neighbouring charges' structures, and then in HSE06 (450 eV) from the best of those, at Γ. Spin–orbit coupling and zero-point motion are left out. Charged cells have Kumagai and Oba's correction, and vertical levels that of Gake et al., both in our own code, with the film's dielectric constants from perturbation theory in r²SCAN, at Γ in one to three of its cells.", "known_error": "In our tests, mostly on vacancies, H and main-group guests in oxides and nitrides, a site's thermodynamic level in HSE06 moved by 0.05 eV in VASP at the same structures (root mean square), by 0.2 in a cell four times as large, and by 0.2 with 60% more starts, which moved a mean of six sites by 0.1. Most hardly moved, and a few by 1 eV or more. Those starts moved HSE06's vertical levels by 0.4 eV, and formation energies in both HSE06 and r²SCAN by 0.2, apart from two sites in Si₃N₄. Where we compared them, HSE06's gaps of such cells lay from about 1.5 eV under measured ones (SiO₂ and AlN) to about 1 over (Nb₂O₅), so whether a level near an edge is in a real film's gap isn't settled.", "check_against_measurements": "We found no measured level of an identified defect in an amorphous nitride. In HSE06, eleven vertical levels in amorphous oxides were 0.9 eV from measured absorption, photoemission and detrapping energies (root mean square), which misses our bar of 0.6, though an absorption also has the attraction that these leave out. The error in a change was 1.2 eV, against 2.1 for predicting none. HSE06's thermodynamic levels in two silicate glasses failed against redox potentials in melts: under 80% of pairs were in order, and changes were worse than predicting none. A melt compensates each charge and these cells don't, and the errors follow the defect's charge, by about 1 eV for each unit.", "definitions": "A level is the Fermi level at which two relaxed charges are equal in energy, whatever barrier lies between them. A vertical level keeps the atoms of its first charge, and has no attraction between electron and hole. Each method's edges are its own highest filled and lowest empty levels of the same cell with nothing added. They can be tail states, and they and the film's own traps can lie on the miscoordinated atoms that a fast quench leaves. U is the level at which a charge gains an electron less that at which it loses one. It is given only at sites where every carrier is on or beside the defect, and the spin on the Mg changes in both steps with no bond between anions made or broken, so its mean needn't be the difference of the mean levels. A carrier counts as spread if under about half of it lies in a sphere of 15 atoms' volume. So small a cell can't hold a shallow, hydrogen-like state. A state with no unpaired electron is spin-restricted. Each method has its own state of each charge, which is the lowest that it found, except that one with a spread carrier has to be 0.7 eV lower to count, and one with a carrier trapped elsewhere 0.5 eV. Charges that weren't tried can be lower, as the film itself can trap further carriers. A bond is any contact within 0.45 Å of the covalent radii's sum that no third atom bridges at over 80°. Formation energies have the Fermi level at the method's own valence edge, and exchange atoms with hcp Mg and Si. They leave out what the glass itself gained, where undoing the defect shows a gain. If the Mg held all the change, its formal valence would be the charge plus 4. An atom's spin or share is that in its Voronoi cell.", "charges_tried": ["0", "−1", "−2"], "site": "2 of 6", "place_angstrom": [5.16, 2.37, 6.41], "bonds_of_the_Si_that_was_there_in_r2scan": "N at 1.66, N at 1.67, N at 1.74, N at 1.78 Å", "the_host_cells_atoms_by_number_of_bonds_in_r2scan": {"N": {"2": 1, "3": 60, "4": 3}, "Si": {"4": 46, "5": 2}}, "structure_before_relaxing_made_from_the_r2scan_host": {"lattice_angstrom": [[10.619, -0.158, -0.106], [-0.158, 10.69, -0.141], [-0.106, -0.141, 10.479]], "positions_angstrom": {"N1": [0.55, 4.46, 7.62], "N2": [4.6, 6.64, 1.6], "N3": [0.06, 0.04, 9.48], "N4": [8.17, 7.61, 5.54], "N5": [5.01, 1.41, 7.91], "N6": [9.99, 6.92, 7.73], "N7": [3.79, 0.19, 2.84], "N8": [1.54, 6.43, 2.78], "N9": [5.34, 2.45, 2.53], "N10": [9.63, 4.79, 9.61], "N11": [8.57, 9.39, 0.23], "N12": [2.85, 2.61, 3.83], "N13": [8.96, 4.4, 1.33], "N14": [6.06, 8.9, 1.23], "N15": [9.39, 5.34, 3.94], "N16": [0.97, 1.73, 7.36], "N17": [8.9, 1.53, 7.37], "N18": [7.3, 2.91, 9.3], "N19": [1.65, 4.62, 5.12], "N20": [2.07, 8.1, 8.61], "N21": [0.48, 9.07, 1.73], "N22": [0.34, 3.34, 2.8], "N23": [2.88, 5.61, 7.9], "N24": [4.03, 3.67, 6.18], "N25": [1.42, 6.94, 6.08], "N26": [4.28, 9.87, 5.14], "N27": [3.47, 9.45, 0.34], "N28": [5.15, 1.53, 4.97], "N29": [1.36, 10.52, 4.1], "N30": [-0.05, 8.21, 4.43], "N31": [8.09, 2.64, 3.16], "N32": [10.11, 2.69, 4.92], "N33": [9.4, 1.93, 0.3], "N34": [3.03, 3.09, 8.62], "N35": [6.72, 2.96, 6.47], "N36": [8.3, 8.12, 2.8], "N37": [1.63, 1.11, 1.49], "N38": [6.93, 7.29, 7.66], "N39": [3.98, 5.3, 3.74], "N40": [2.85, 8.22, 4.15], "N41": [4.43, 7.19, 9.51], "N42": [4.89, 9.41, 8.45], "N43": [5.58, 4.73, 8.1], "N44": [5.77, 7.71, 4.06], "N45": [2.2, 6.57, 0.4], "N46": [4.1, 1.62, 0.25], "N47": [9.72, 0.06, 5.54], "N48": [6.36, 5.55, 5.37], "N49": [7.35, 0.08, 9.34], "N50": [6.81, -0.2, 6.52], "N51": [6.74, 5.3, 2.7], "N52": [0.83, 9.57, 6.78], "N53": [9.88, 0.44, 2.74], "N54": [7.0, 0.95, 1.13], "N55": [2.98, 3.95, 1.55], "N56": [4.83, 7.48, 6.45], "N57": [7.17, 5.92, -0.07], "N58": [9.87, 6.99, 0.83], "N59": [8.34, 4.55, 7.32], "N60": [5.41, 4.22, 0.36], "N61": [8.78, 9.35, 7.65], "N62": [2.68, 0.18, 8.81], "N63": [6.59, 10.54, 3.47], "N64": [0.72, 2.88, 10.04], "Si65": [0.19, 9.79, 5.16], "Si66": [4.62, 8.1, 0.63], "Si67": [0.58, 10.62, 2.52], "Si68": [3.36, 0.32, 1.18], "Si69": [1.91, 2.86, 2.38], "Si70": [6.01, 0.01, 8.06], "Si71": [3.22, 4.07, 4.69], "Si72": [8.54, 7.73, 7.23], "Si73": [5.89, 0.03, 5.09], "Si74": [6.84, 1.52, 2.72], "Si75": [4.31, 8.19, 5.04], "Si76": [7.69, 1.59, 10.31], "Si77": [8.51, -0.06, 6.72], "Si78": [5.98, 5.63, 1.19], "Si79": [5.6, 5.83, 3.87], "Si80": [3.21, 9.35, 9.07], "Si81": [0.13, 4.29, 4.31], "Si82": [1.45, 7.29, 4.33], "Si83": [6.7, 8.83, 2.92], "Si84": [3.69, 1.57, 9.02], "Si85": [9.71, 1.98, 3.33], "Si86": [8.93, 9.93, 9.21], "Si87": [9.95, 3.58, 0.15], "Si88": [8.23, 4.39, 2.87], "Si89": [1.65, 5.39, 6.66], "Si90": [4.47, 3.08, 1.15], "Si91": [3.94, 4.32, 7.79], "Si92": [1.3, 3.11, 8.44], "Si93": [10.22, 1.64, 6.21], "Si94": [6.99, 10.07, 0.37], "Si95": [4.25, 1.71, 3.57], "Si96": [9.39, 8.5, 1.46], "Si97": [3.05, 5.73, 2.02], "Si98": [9.09, 7.19, 4.14], "Si99": [6.51, 7.19, 5.89], "Si100": [0.37, 1.46, 0.15], "Si101": [1.14, 0.17, 8.07], "Si102": [8.85, 5.76, 0.32], "Si103": [7.93, 2.86, 7.65], "Si104": [2.77, 6.66, 9.3], "Si105": [0.94, 7.31, 1.36], "Si106": [5.31, 7.75, 8.09], "Si107": [6.71, 4.64, 6.7], "Si108": [2.96, 9.94, 4.0], "Si109": [6.38, 4.36, 9.57], "Si110": [0.9, 7.96, 7.35], "Si111": [9.78, 5.19, 8.0], "Mg112": [5.16, 2.37, 6.41]}}, "gap_in_hse06_ev": 4.48, "gap_in_r2scan_ev": 3.59, "levels": [{"charges": "0/−1", "above_valence_edge_in_hse06_ev": 1.26, "below_conduction_edge_in_hse06_ev": 3.22, "above_valence_edge_in_r2scan_ev": 0.46, "notes_on_hse06": ["Here the spin changes on the atoms beside the Mg, and hardly on the Mg itself."]}, {"charges": "−1/−2", "above_valence_edge_in_hse06_ev": 1.46, "below_conduction_edge_in_hse06_ev": 3.02, "above_valence_edge_in_r2scan_ev": 0.9, "notes_on_hse06": ["Here the spin changes on the atoms beside the Mg, and hardly on the Mg itself."]}], "vertical_levels": [{"from_charge": "−1", "to_charge": "−2", "above_valence_edge_in_hse06_ev": 2.73, "below_conduction_edge_in_hse06_ev": 1.75}, {"from_charge": "−2", "to_charge": "−1", "above_valence_edge_in_hse06_ev": 0.48, "below_conduction_edge_in_hse06_ev": 4.0}], "states_in_hse06": [{"charge": "0", "unpaired_electrons": 0, "carriers": "on or beside the defect", "lowest_of_the_charges_tried_at_fermi_levels": "below 1.26 eV", "formation_energy_in_r2scan_ev": 3.42, "bonds_of_the_added_Mg": "N at 1.91, N at 2.02, N at 2.08, N at 2.28, N at 2.44 Å", "new_bonds_between_anions": ["N35–N43 at 1.55 Å"], "other_minima": [{"uncorrected_energy_over_this_in_hse06_ev": 0.1, "unpaired_electrons": 0}, {"uncorrected_energy_over_this_in_hse06_ev": 0.54, "unpaired_electrons": 2, "carriers": "some trapped elsewhere in the film"}], "unpaired_electrons_tried_in_either_method": [0, 2], "starts": {"HSE06": 3, "r²SCAN": 17}, "largest_force_ev_per_angstrom": 0.015, "relaxed_positions_of_atoms_that_moved_over_0.15_angstrom": {"N1": [0.68, 4.38, 7.48], "N5": [5.15, 1.32, 8.24], "N6": [10.08, 6.85, 7.63], "N17": [8.69, 1.58, 7.14], "N19": [1.46, 5.0, 4.81], "N23": [2.85, 5.59, 8.22], "N24": [3.42, 4.24, 6.22], "N25": [1.77, 6.91, 6.2], "N28": [5.27, 1.71, 4.92], "N30": [0.01, 8.03, 4.54], "N34": [3.08, 2.91, 8.43], "N35": [6.23, 3.46, 6.99], "N38": [6.97, 6.93, 7.54], "N43": [5.63, 4.41, 8.06], "N46": [3.98, 1.66, 0.33], "N61": [8.67, 9.24, 7.66], "Si71": [3.04, 4.28, 4.55], "Si81": [0.02, 4.33, 4.19], "Si82": [1.52, 7.06, 4.42], "Si89": [1.94, 5.27, 6.63], "Si99": [6.5, 7.27, 5.71], "Si107": [6.87, 5.08, 6.77], "Si110": [1.05, 7.88, 7.37], "Si111": [9.93, 5.12, 7.91], "Mg112": [4.55, 2.3, 6.58]}}, {"charge": "−1", "unpaired_electrons": 1, "carriers": "on or beside the defect", "lowest_of_the_charges_tried_at_fermi_levels": "above 1.26 eV and below 1.46 eV", "formation_energy_in_r2scan_ev": 3.88, "correction_included_in_hse06_ev": 0.15, "bonds_of_the_added_Mg": "N at 1.91, N at 2.00, N at 2.05, N at 2.30, N at 2.43 Å", "atoms_with_most_spin": [{"atom": "N35", "spin": 0.73, "from_the_added_atom_angstrom": 2.0, "bonds": "Si at 1.71, Si at 1.73, Mg at 2.05 Å"}, {"atom": "N43", "spin": 0.13, "from_the_added_atom_angstrom": 2.9, "bonds": "Si at 1.72, Si at 1.73, Si at 1.80 Å"}], "other_minima": [{"uncorrected_energy_over_this_in_hse06_ev": 0.26, "unpaired_electrons": 1}, {"uncorrected_energy_over_this_in_hse06_ev": 2.11, "unpaired_electrons": 1, "carriers": "some trapped elsewhere in the film"}], "unpaired_electrons_tried_in_either_method": [1], "starts": {"HSE06": 4, "r²SCAN": 10}, "largest_force_ev_per_angstrom": 0.013, "relaxed_positions_of_atoms_that_moved_over_0.15_angstrom": {"N1": [0.63, 4.37, 7.46], "N5": [5.15, 1.35, 8.29], "N19": [1.45, 5.01, 4.82], "N23": [2.78, 5.59, 8.25], "N24": [3.4, 4.26, 6.23], "N25": [1.73, 6.91, 6.22], "N30": [0.0, 8.02, 4.55], "N34": [3.1, 2.96, 8.46], "N35": [6.52, 2.98, 6.62], "N46": [3.97, 1.68, 0.35], "Si71": [3.04, 4.29, 4.57], "Si81": [0.01, 4.33, 4.19], "Si82": [1.51, 7.05, 4.44], "Si89": [1.91, 5.28, 6.65], "Si91": [3.88, 4.43, 7.9], "Si104": [2.8, 6.75, 9.43], "Si111": [9.88, 5.13, 7.89], "Mg112": [4.58, 2.33, 6.64]}}, {"charge": "−2", "unpaired_electrons": 0, "lowest_of_the_charges_tried_at_fermi_levels": "above 1.46 eV", "formation_energy_in_r2scan_ev": 4.78, "correction_included_in_hse06_ev": 0.73, "bonds_of_the_added_Mg": "N at 1.89, N at 1.97, N at 1.98, N at 2.43, Si at 2.54 Å", "unpaired_electrons_tried_in_either_method": [0], "starts": {"HSE06": 2, "r²SCAN": 9}, "largest_force_ev_per_angstrom": 0.007, "relaxed_positions_of_atoms_that_moved_over_0.15_angstrom": {"N1": [0.62, 4.38, 7.47], "N5": [5.18, 1.38, 8.33], "N12": [2.74, 2.74, 3.81], "N15": [9.27, 5.32, 3.84], "N19": [1.43, 5.03, 4.81], "N23": [2.77, 5.61, 8.25], "N24": [3.37, 4.29, 6.23], "N25": [1.71, 6.92, 6.22], "N28": [4.97, 1.6, 5.0], "N30": [-0.02, 8.02, 4.55], "N34": [3.09, 3.0, 8.49], "N45": [2.22, 6.7, 0.48], "N46": [3.96, 1.68, 0.35], "Si71": [3.02, 4.3, 4.57], "Si73": [5.79, 0.17, 5.14], "Si81": [0.0, 4.33, 4.2], "Si82": [1.5, 7.04, 4.44], "Si89": [1.9, 5.29, 6.66], "Si91": [3.87, 4.45, 7.89], "Si104": [2.79, 6.76, 9.42], "Si107": [6.76, 4.54, 6.58], "Mg112": [4.89, 2.45, 6.69]}}]}